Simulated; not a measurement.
{"formula": "Mg3As2", "space_group": "Ia-3", "property": "point defect", "of": {"defect": "Zn on Mg's site"}, "method": {"name": "HSE06 supercell at one k-point, with the atoms held where r²SCAN left them after a search in PBEsol, and corrected for its size", "program": "VASP 6.6.1, with our DFT code for the band gap and the permittivities, and pydefect 0.10.1 for the correction"}, "notes": ["VASP then ran HSE06 on one of the defect's structures and on the perfect cell, with the atoms held. Those are the states that were stable in r²SCAN or might become so, and the hybrid hasn't tested any other charge. The valence-band top is the perfect cell's highest level, moved by r²SCAN's step from its k-point to the true top, and the gap of 2.1 eV is HSE06's by our DFT code.", "An electron that might trap itself beside it wasn't sought. Only the nearest neighbours are listed, so longer bonds may be left out.", "The remaining notes are on the crystal's structure and ground state.", "The gap in r²SCAN is typically 20 to 30% too narrow, by our tests."], "structure": {"cell": {"a": 12.362}, "sites": [["Mg", "48e", 0.105, 0.1357, 0.6295], ["As", "8a", 0, 0, 0], ["As", "24d", 0.2722, 0, 0.25]], "relaxed_in": "r²SCAN", "starting_structure": "a calculated one from the Materials Project"}, "values": {"host_band_gap_eV": 2.05, "stable_charges": [0], "transition_levels": []}, "ground_state": {"method": "r²SCAN", "program": "our DFT code", "energy_above_hull_meV_per_atom": 0, "magnetic_order": "none"}, "notes_on_the_results": {"notes": ["Charges from +2 to −2 were calculated, in a supercell of 80 atoms whose images lie 12.4 Å apart. There, at one mean-value k-point, away from Γ, VASP relaxed 19 defect structures with PBEsol, and then, with r²SCAN, the best at each charge that the defect held. A relaxation stops, often at its first step in the second functional, once it is predicted to gain under 4 meV more in the first or 8 meV in the second, and that gain is counted. One that runs out of steps may have up to 50 meV left. The size correction (after Kumagai and Oba) uses a static permittivity of 11.7.", "The defect is neutral at every Fermi level, with no level found in the gap. No positive state was found to be stable in the gap. No negative state was found to be stable in the gap.", "Counting from the valence-band top, the study from r²SCAN's energies, in the same gap, has no level in the gap.", "At a charge of 0, it has 4 As at 2.53 to 2.63 Å, where Mg had 4 As at 2.61 to 2.71 Å."], "on_the_method": {"known_error": "This sort of defect wasn't checked systematically, but donors' levels deeper than 0.1 eV were 0.3 eV from measured ones on average, and anion vacancies' 0.5 eV."}}, "run_times": {"this_property": ["Our DFT code, r²SCAN single point (40 atoms, 3×3×3 k-mesh): 24 s on 4 vCPUs (Intel Xeon).", "Our DFT code, HSE06 single point (40 atoms, 2×2×2 k-mesh): 64 s on 32 vCPUs (Intel Xeon).", "Our DFT code, r²SCAN single point with band energies (40 atoms, 3×3×3 k-mesh, bands at 4 k-points): 10 s on 16 vCPUs (Intel Xeon).", "Our DFT code, r²SCAN DFPT Γ-point phonons, permittivity and Born charges with their ground state (40 atoms, 3×3×3 k-mesh, further k-points of its own for the field's response): 2.6 min on 16 vCPUs (AMD EPYC).", "pydefect, finite-size charge corrections, 16 runs: 2 to 3 s each on 4 vCPUs (AMD EPYC), summing to 39 s.", "Its runs, timed or not, include those on the perfect crystal, and the semilocal search for the defect's structures."]}}